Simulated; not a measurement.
{"formula": "La2NiSn2", "space_group": "C2/m", "property": "plasma frequency and Fermi velocity", "method": {"name": "r²SCAN", "program": "The DFT code and BoltzTraP2 26.3.1", "known_error": "In our tests on 28 metals, its plasma frequencies missed the measured ones by 13% in the median and were mostly too high, most of all in the magnets Fe and FeSn, at 1.7 and 2.6 times the measured."}, "notes": ["BoltzTraP2 interpolated the bands from 1713 irreducible k-points. The sums over the Fermi surface are at 300 K, without spin–orbit coupling. The plasma frequency is Drude's, unscreened. All electrons are taken to have one mean free path λ, which isn't calculated. Correlations that make electrons heavier are left out."], "structure": {"cell": {"a": 11.703, "b": 4.461, "c": 11.912, "beta": 117.7}, "sites": [["La", "4i", 0.0915, 0, 0.3898], ["La", "4i", 0.298, 0, 0.8556], ["Ni", "4i", 0.4443, 0, 0.1983], ["Sn", "4i", 0.0488, 0, 0.9095], ["Sn", "4i", 0.3737, 0, 0.3782]], "relaxed_in": "r²SCAN", "starting_structure": "a calculated one from the Alexandria database"}, "values": {"plasma_frequency_eV": 1.59, "rms_fermi_velocity_1e5_m_per_s": 2.22, "resistivity_times_mean_free_path_1e-16_ohm_m2": 46.9, "lowest_plasma_frequency_eV": 1.35, "highest_plasma_frequency_eV": 1.83, "resistivity_times_mean_free_path_along_best_axis_1e-16_ohm_m2": 40.5, "resistivity_times_mean_free_path_along_worst_axis_1e-16_ohm_m2": 61.3}, "ground_state": {"method": "r²SCAN", "program": "dft", "energy_above_hull_meV_per_atom": 31, "magnetic_order": "none"}, "notes_on_the_results": {"notes": ["The plasma frequency is 1.83 eV along b, 1.56 along [101] and 1.35 along [10−1], with a root mean square of 1.59. On their own k-mesh, these sums have 0.54 states per eV and atom at the Fermi level.", "The resistivity times λ is 40.5 × 10⁻¹⁶ Ω m² along b, 43.7 at 2° from [101] and 61.3 at 3° from [10−1], with a harmonic mean of 46.9."]}, "run_times": {"this_property": ["r²SCAN single point with band energies, 8 runs (10 atoms, 200 k-points): from 17 s (bands at 82 k-points) to 45 s (bands at 857 k-points) on 16 vCPUs (AMD EPYC), summing to 4.6 min.", "BoltzTraP2, band interpolation and Boltzmann transport, 4 runs (10 atoms, 6 bands): from 3 s (82 irreducible k-points) to 11 s (1,713 irreducible k-points) on 4 vCPUs (AMD EPYC), summing to 21 s.", "Together these used 75 vCPU-minutes."]}}